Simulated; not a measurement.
{"formula": "NbRh3", "space_group": "Pm-3m", "property": "the elastic constants, and the bulk, shear and Young's moduli, in HSE06", "method": {"name": "small strains in HSE06, starting from the crystal as relaxed in HSE06", "program": "dft", "run_in": "HSE06", "as_run": ["The DFT code strained the relaxed crystal in HSE06. Its stresses are corrected for a coarse k-mesh by runs of r²SCAN. r²SCAN has next to no gap there, so that correction is rough."], "in_general": "The crystal is relaxed in HSE06, with D3 dispersion if its ground state is in HSE06+D3 or has layers, chains or molecules, and strained slightly along each independent direction, in its magnetic order. Each cell's atoms are relaxed on a coarse k-mesh, and r²SCAN's change of stress on a fine one corrects for that, except in magnetic, correlated or nearly gapless insulators. The moduli are Hill's means at 0 K. The DFT code relaxes the crystal and each strained cell's atoms, and gives the stresses. Our own scripts combine them and fit the constants."}, "caution": "Some of these results are doubtful; see the notes after them.", "structure": {"cell": {"a": 3.845}, "sites": [["Nb", "1a", 0, 0, 0], ["Rh", "3c", 0, 0.5, 0.5]], "relaxed_in": "HSE06", "starting_structure": "a measured one from the Crystallography Open Database"}, "values": {"bulk_modulus_in_HSE06_in_GPa": 288, "shear_modulus_in_HSE06_in_GPa": 173, "Young's_modulus_in_HSE06_in_GPa": 432}, "notes_on_the_results": {"notes": ["The DFT code strained the relaxed crystal in HSE06. Its stresses are corrected for a coarse k-mesh by runs of r²SCAN. r²SCAN has next to no gap there, so that correction is rough.", "Elastic constants in GPa (atoms relaxed under strains of about 2%): C₁₁ = 466, C₁₂ = 199, C₄₄ = 205.", "A polycrystal, by Hill's mean: bulk modulus 288 GPa, shear modulus 173 GPa, Young's modulus 432 GPa, Poisson's ratio 0.25.", "With 686 k-points on the coarse mesh in place of 500, the bulk and shear moduli are 288 and 173 GPa, and single strains' stiffnesses move by up to 1%.", "Held at the hybrid's lattice and not its own, and with its atoms relaxed, r²SCAN gives a bulk modulus of 296 GPa and a shear modulus of 167 GPa."], "on_the_method": {"caveats": ["With 686 k-points on the coarse mesh in place of 500, the bulk and shear moduli are 288 and 173 GPa, and single strains' stiffnesses move by up to 1%."]}}, "run_times": {"this_calculation": ["r²SCAN relaxation in a fixed cell for the elastic constants, 3 runs (4 atoms, 19×19×19 k-mesh, 1 step): 3 to 13 s each on 16 vCPUs (AMD EPYC), summing to 26 s.", "HSE06 relaxation in a fixed cell for the elastic constants, 2 runs (4 atoms, 500 k-points, 1 step): 48 to 53 s each on 16 vCPUs (Intel Xeon).", "r²SCAN single point for the elastic constants, 4 runs (4 atoms): from 3 s (686 k-points) to 7 s (500 k-points) on 4 vCPUs, summing to 19 s.", "r²SCAN single point for the elastic constants, 2 runs (4 atoms, 19×19×19 k-mesh): 10 to 11 s each on 16 vCPUs (AMD EPYC).", "HSE06 single point for the elastic constants, 2 runs (4 atoms, 686 k-points): 43 s to 1.8 min each on 16 vCPUs (AMD EPYC).", "Together these used 81 vCPU-minutes."]}}